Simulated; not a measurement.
{"formula": "TlDySe2", "space_group": "R-3m", "property": "point defect", "of": {"defect": "Zr on Dy's site"}, "method": {"name": "HSE06 supercell at one k-point, with the atoms held where r²SCAN+rVV10 left them after a search in PBEsol, and corrected for its size", "program": "VASP 6.6.1, with our DFT code for the band gap and the permittivities, our DFT code for the step to the valence-band top, and pydefect 0.10.1 for the correction", "known_error": "Twenty donors' levels were 0.13 eV from measured ones on average, but the eight deeper than 0.1 eV were 0.3 off and the worst 1.2. Any check of this hybrid's levels against measurement, here or in the notes, used r²SCAN's step from the supercell's highest filled level to the valence-band top. None was repeated with the hybrid's own step, which is used here. That step is calculated in our DFT code, and is taken to be the same in VASP."}, "notes": ["Charges from +1 to −3 were calculated, in a supercell of 48 atoms whose images lie 11.5 Å apart. There, at one mean-value k-point, away from Γ, VASP relaxed 20 defect structures with PBEsol, and then, with r²SCAN+rVV10, the best at each charge that the defect held. A relaxation stops, often at its first step in the second functional, once it is predicted to gain under 4 meV more in the first or 8 meV in the second, and that gain is counted. One that runs out of steps may have up to 50 meV left. The size correction (after Kumagai and Oba) uses a static permittivity of 19 to 25 by axis.", "Where Zr has a partly filled d or f shell, its levels are less sure, since its structures and spins come from semilocal functionals, and a hybrid too can misplace such a shell.", "Each charge's spin was chosen at a k-point that splits degenerate levels, and in PBEsol unless another came close there, so a higher one may be the true one. Only the nearest neighbours are listed, so longer bonds may be left out.", "The remaining notes are on the crystal's structure and ground state.", "Dy is calculated as trivalent, with its 4f electrons held in the core, so their moment and levels are left out. Its PAW file is pslibrary's, regenerated with an added f projector that was set by agreement with VASP.", "The gap in r²SCAN+rVV10 is typically 20 to 30% too narrow, by our tests.", "The ground state's values with spin–orbit coupling are our DFT code's without it, plus the changes that VASP finds in r²SCAN, since our DFT code can't add it with our PAW files that hold 4f electrons in the core."], "structure": {"cell": {"a": 4.127, "c": 23.085}, "sites": [["Tl", "3a", 0, 0, 0], ["Dy", "3b", 0, 0, 0.5], ["Se", "6c", 0, 0, 0.2353]], "relaxed_in": "r²SCAN+rVV10", "starting_structure": "a calculated one from the Materials Project"}, "values": {"host_band_gap_eV": 1.7, "stable_charges": [1, 0, -1], "transition_levels": [{"charges": "+1/0", "above_valence_band_eV": 1.02, "below_conduction_band_eV": 0.68}, {"charges": "0/-1", "above_valence_band_eV": 1.52, "below_conduction_band_eV": 0.18}]}, "ground_state": {"method": "r²SCAN+rVV10", "program": "our DFT code", "energy_above_hull_meV_per_atom": 0, "magnetic_order_without_4f_moments": "none"}, "notes_on_the_results": {"notes": ["VASP then ran HSE06 on five of the defect's structures and on the perfect cell, with the atoms held. Those are the states that were stable in r²SCAN or might become so, with any other spin that lay lowest in PBEsol but that neither of the two could hold, and the hybrid hasn't tested any other charge. The valence-band top is the perfect cell's highest level, moved by HSE06's own step from its k-point to the true top, and the gap of 1.7 eV is HSE06's by our DFT code. These values leave out spin–orbit coupling, which narrows the ground state's gap by 0.09 eV. The 4f electrons of Dy are held in the core, so any band edge, level or trapping that they would bring is left out. The step from the perfect cell's highest filled level to the valence-band top is 0.71 eV, by two HSE06 runs in our DFT code on r²SCAN+rVV10's structures: the perfect supercell at its one k-point, and the crystal's own cell on a k-mesh. Having only one k-point shifts that level, usually downwards through the exact exchange, and counting the step from it cancels that error.", "As the Fermi level rises through the gap, the defect's charge goes from +1 to 0, then −1. (+1/0) lies 1.02 eV above the valence-band top and 0.68 eV below the conduction-band bottom. (0/−1) lies 1.52 eV above the valence-band top and 0.18 eV below the conduction-band bottom.", "Counting from the valence-band top, the study from r²SCAN+rVV10's energies, in the same gap, has (+1/0) at 0.99 eV; (0/−1) unsettled at 1.40 eV. That study's energy at a charge of 0 isn't plain r²SCAN's, whose self-interaction tends to spread a carrier. The trapped electron's energy is taken from its orbital, as calculated in the same structure without that carrier.", "At a charge of +1, it has 6 Se at 2.73 Å, where Dy had 6 Se at 2.86 Å. At a charge of 0, with one unpaired electron and 81% of the atoms' spin on one Zr, it has 6 Se at 2.78 Å, where Dy had 6 Se at 2.86 Å. At a charge of −1, with two unpaired electrons and 67% of the atoms' spin on one Zr, it has 6 Se at 2.81 to 2.83 Å, where Dy had 6 Se at 2.86 Å.", "With self-interaction taken out, the study in r²SCAN traps an electron 0.71 eV from the conduction-band bottom, at a charge of 0. Methods can differ by half an eV or more on such a carrier, even on one structure."]}, "run_times": {"this_property": ["Our DFT code, r²SCAN single point, 2 runs (4 atoms): 5 s (100 k-points) and 6 s (392 k-points) on 4 vCPUs (AMD EPYC).", "Our DFT code, r²SCAN single point with band energies, 4 runs (4 atoms): from 5 s (100 k-points, bands at 26 k-points) to 7 s (196 k-points, bands at 4 k-points) on 4 vCPUs, summing to 23 s.", "Our DFT code, HSE06 single point with band energies (4 atoms, 196 k-points, bands at 3 k-points): 51 s on 16 vCPUs (Intel Xeon).", "Our DFT code, r²SCAN DFPT Γ-point phonons, permittivity and Born charges with their ground state (4 atoms, 196 k-points, 256-point k-mesh for the field's response in a reduced basis, 2,376-point k-mesh for the sum of the electric susceptibility): 2.6 min on 16 vCPUs (Intel Xeon).", "pydefect, finite-size charge corrections, 32 runs: 2 to 4 s each on 4 vCPUs, summing to 74 s.", "Our DFT code, HSE06 single point of the perfect supercell for the step to the valence-band top (48 atoms, 1 k-point): 27 s on 16 vCPUs (Intel Xeon).", "Our DFT code, HSE06 single point with band edges for the step to the valence-band top (4 atoms, 196 k-points): 14 s on 16 vCPUs (Intel Xeon).", "Its runs, timed or not, include those on the perfect crystal, and the semilocal search for the defect's structures."]}}